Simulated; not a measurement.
{"formula": "Y2Ni3Cu4", "space_group": "Fmmm", "property": "orbital make-up of the electronic states", "method": {"name": "r²SCAN, with Löwdin's projections of the states", "program": "our DFT code", "known_error": "In our tests on 61 crystals, our DFT code and VASP agreed within 0.05 eV on a centre and 1 point on a share nine times in ten, but another choice of orbitals often changes a share by 10 to 60% of itself, and typically moves a centre by 0.1 eV, or by 0.3 for an early metal's d and 0.7 for a metal's p."}, "notes": ["Our DFT code projects the states on free atoms' orbitals, made orthogonal by Löwdin's method, and our own script averages over energy, so counts and shares are approximate.", "A shell's centre is the mean energy of the middle 80% of its filled states, over all its element's atoms, and its marks are the means around their 10% and 90% points. Its count includes its share of the bonds, so a formally empty shell has one too.", "Energies are from the Fermi level, and states are counted down to −12 eV, or −17 for Y 4d. A shell may have gaps between its marks, so its centre is a mean and needn't be a level. Weight in a distant band can pull a mark far out, and the centre too.", "Densities of states are of both spins, and are converged to about 5%, except beside narrow peaks and in dips. Those at the Fermi level are averaged over about 0.1 eV, so beside a steep edge they take in its tail.", "The rest of the states lies in shells that aren't named, such as most elements' outer s, or in no orbital, as between the atoms. Most metals' empty p shells aren't projected on, so their neighbours' counts and shares take in part of that weight.", "The d shell of Y is wide enough to take in part of the neighbours' states, so its weight in the filled states and at the Fermi level can be too high."], "values": {"filled_shells": {"Y 4d": {"electrons_per_atom": 2.4, "centre_eV": -2.7, "lower_mark_eV": -5.0, "upper_mark_eV": -0.4}, "Ni 3d": {"electrons_per_atom": 8.9, "centre_eV": -1.85, "lower_mark_eV": -3.5, "upper_mark_eV": -0.7}, "Cu 3d": {"electrons_per_atom": 9.7, "centre_eV": -3.2, "lower_mark_eV": -4.1, "upper_mark_eV": -2.1}}, "states_at_the_fermi_level_per_eV_per_atom": 0.62, "mean_states_per_eV_per_atom_in_ranges_from_the_fermi_level": {"−1.5 to 0 eV": 1.09, "−0.3 to 0 eV": 0.54, "0 to 0.3 eV": 0.51, "0 to 1.5 eV": 0.5}, "shares_at_the_fermi_level_percent": {"Ni 3d": 35, "Y 4d": 28, "Cu 3d": 8, "the rest": 29}, "states_at_the_fermi_level_per_eV_per_atom_of_its_element": {"Y 4d": 0.77, "Ni 3d": 0.65, "Cu 3d": 0.11}}, "structure": {"cell": {"a": 4.838, "b": 8.613, "c": 12.482}, "sites": [["Y", "8i", 0, 0, 0.3688], ["Ni", "4a", 0, 0, 0], ["Ni", "8e", 0.25, 0.25, 0], ["Cu", "16m", 0, 0.1711, 0.1672]], "relaxed_in": "r²SCAN", "starting_structure": "a calculated one from the Alexandria database"}, "ground_state": {"method": "r²SCAN", "program": "our DFT code", "energy_above_hull_meV_per_atom": 9, "magnetic_order": "none"}, "notes_on_the_results": {"notes": ["Within 1.5 eV of the Fermi level the density of states, per eV and atom and averaged over about 0.1 eV, is highest (1.89) at the lower end of that range. Within 1.5 eV of the Fermi level it is lowest (0.34) at the upper end of that range."]}, "run_times": {"this_property": ["Our DFT code, r²SCAN single point with density of states (9 atoms, 9×9×9 k-mesh, 17×17×17 k-mesh for the density of states): 37 s on 16 vCPUs (AMD EPYC)."]}}